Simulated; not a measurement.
{"formula": "C", "crystal": "diamond", "space_group": "Fd-3m", "property": "how much a point defect lowers the lattice thermal conductivity", "of": {"defect": "O on C's site", "site": "8a (0.125, 0.125, 0.125)", "charge": 0, "unpaired_electrons": 2, "guest's_distance_from_that_site_in_r²SCAN_Å": 0.33, "masses_amu": {"O": 16.0, "C": 12.0}, "1e20_per_cm3_as_percent_of_the_atoms": 0.056}, "series": ["Defects on C's site in diamond, at a charge of 0, as scatterers of heat", "O on C's site in diamond, at each charge, as a scatterer of heat", "O on C's site in different crystals, at a charge of 0, as a scatterer of heat"], "method": {"programs": "VASP 6.6.1 for the forces, phono3py 4.13 for three-phonon scattering and the Boltzmann equation, FourPhonon 1.3 for four-phonon scattering, and our own scripts for the sum over the three lowest branches, isotope scattering (by Tamura's formula), relaxations, force constants and T-matrix", "steps": ["The defect's spin and starting structure were taken from a separate search of ours in VASP, among several structures. By that search's energies in r²SCAN, set against HSE06's band edges, this is its stable charge for Fermi levels from 2.1 to 4.14 eV above the valence-band top, in a gap of 5.3 eV.", "It was relaxed in r²SCAN in supercells of 64 and 216 sites, and from r²SCAN's structure in HSE06 and in PBEsol in 64, each at that method's own lattice constants, with its spin held. Since one k-point can distort a defect in the small supercell, r²SCAN relaxed it there with 4 symmetric ones, and the force that one alone then leaves was taken out of the other two methods' relaxations. Its distances and stretching constants are given for the large supercell in r²SCAN, and for the small one in the other two. ", "In each of those, force constants were calculated for the guest and its first neighbours, and for any far-moved or spin-bearing atoms and their neighbours, by moves of ±0.02 Å, with symmetry used for equivalent atoms. In r²SCAN's small supercell that was done for the nearest 17 atoms, out to about the second neighbours, and every method takes the outer ones' part from there. HSE06 and PBEsol take the change from the small supercell to the large one from r²SCAN. Further out, to about 7 Å, the change in the force constants comes from the defect's strain and the pure crystal's third-order constants.", "Each phonon's rate of scattering is the T-matrix's, which holds to all orders for one defect in an endless crystal (after Mingo and others, 2010). It's averaged over the defect's orientations, multiplied by the concentration, and added to the phonon's other rates. A rate that is given for a frequency is a weighted mean over the phonons within about 12% of it, each scaled to it as the fourth power (or within about 20% and as the square, for the pure crystal's). So near a sharp resonance it can be far from the rate at that very frequency. Mass and bonds interfere, so their separate parts don't add up to the whole. A resonance here is a frequency at which one scattering channel's phase shift rises through an odd multiple of π/2, where that channel scatters as strongly as it can. It may be sharp or very broad, and is counted only if the shift goes on by at least 0.1π before it falls back. The shifts are found with the crystal's spectrum smoothed over about 0.2% of its highest frequency, so a resonance that needs a sharper feature of that spectrum, such as a flat band's edge, isn't counted. In 200 tests on coarser grids of frequencies and wavevectors, 96% gave the same result within 3%. In the others the lowest resonance moved by up to 60%, or was found on only one grid.", "The pure crystal was relaxed in each method, at 0 K and with no thermal expansion. HSE06's was relaxed in r²SCAN with the hybrid's change in the forces and stress added, as found in a supercell of 64 atoms.", "Its harmonic force constants come from moving each atom by ±0.02 Å, in r²SCAN in a supercell of 216 atoms. HSE06's and PBEsol's are those, plus the method's own difference from r²SCAN in 64 atoms. Each supercell has one k-point, away from Γ, and a cutoff of 420 eV.", "Its third- and fourth-order constants were fitted to the forces in small, randomly shaken supercells, in r²SCAN and in PBEsol. HSE06 has no fit of its own. It takes r²SCAN's, with the third order multiplied by 1.06, the ratio of the two methods' cubic forces in one shaken supercell.", "The conductivity is the lattice's alone, with three-phonon, four-phonon and natural isotope scattering, and is a mean over directions unless one is named. Relaxation times were summed over a mesh of 29,791 wavevectors, except in the three lowest branches, which our own script summed over 6,000 distinct ones that crowd towards Γ. There the three- and four-phonon rates are interpolated, with the three-phonon ones near Γ calculated on meshes two and four times as fine. For longer waves than were calculated, both are taken to fall as the square of the frequency. What the full solution of the Boltzmann equation adds to the relaxation times' result was taken from a mesh of 9,261 wavevectors, and the tunnelling between branches was added."], "known_error": "This method missed our pass mark against measurements at 300 K. For 11 impurities that give few free carriers, r²SCAN's added thermal resistivity is typically off by a factor of 1.6, either way, where the mark was 1.5. The worst three are off by 2.5 to 3, and the conductivity itself typically by 22%. Of 21 pairs of their samples that differ clearly, 15 are in the right order. A twelfth impurity gave no result. The change in the force constants is cut off beyond the nearest atoms, in every method alike. Against r²SCAN's own forces for a frozen sound wave, on ten dopants, that put the bonds' part of the scattering off by about 10% in the middle of the acoustic band, and by a typical factor of 1.5 (2.7 at worst) at the lowest frequencies tested, either way. Against published calculations of 12 defects, r²SCAN's added resistivity is within 40% for nine. For three shallow dopants it's about two to four times smaller than theirs, which we haven't explained."}, "results": {"r²SCAN": {"mean_conductivity_at_300_K_W_per_m_K": {"pure": 2250, "1e17 per cm³": 2240, "1e18 per cm³": 2140, "1e19 per cm³": 1590, "1e20 per cm³": 723, "1e21 per cm³": 285}, "defects_per_cm3_that_lower_it_by": {"a tenth": 2.2e+18, "half": 3.2e+19}, "with_1e20_defects_per_cm3": {"fall_at_300_K_percent": 68, "added_thermal_resistivity_at_300_K_m_K_per_kW": 0.94, "conductivity_at_300_K_with_part_of_the_scattering_W_per_m_K": {"the change of mass alone": 1900, "the change of the bonds alone": 763}, "other_conductivities_W_per_m_K": {"at 200 K": {"pure": 4770, "with_defects": 1510}, "at 400 K": {"pure": 1540, "with_defects": 558}, "at 600 K": {"pure": 964, "with_defects": 450}, "with boundaries that limit free paths to 20 nm, at 300 K": {"pure": 77.9, "with_defects": 63.1}, "with boundaries that limit free paths to 100 nm, at 300 K": {"pure": 314, "with_defects": 171}, "with boundaries that limit free paths to 1000 nm, at 300 K": {"pure": 1220, "with_defects": 370}}, "below_which_half_of_the_heat_is_carried_by_relaxation_times_at_300_K": {"frequency_THz": {"pure": 14}, "free_path_nm": {"pure": 500}}, "mean_scattering_rates_of_phonons_at_300_K_per_ns": {"4 THz": {"by_the_defects": 0.28, "by_their_mass_alone": 0.0048, "by_their_bonds_alone": 0.27, "in_the_pure_crystal": 4.3}, "6 THz": {"by_the_defects": 1.6, "by_their_mass_alone": 0.026, "by_their_bonds_alone": 1.5, "in_the_pure_crystal": 8.7}, "8 THz": {"by_the_defects": 6.9, "by_their_mass_alone": 0.091, "by_their_bonds_alone": 6.0, "in_the_pure_crystal": 13}, "12 THz": {"by_the_defects": 130, "by_their_mass_alone": 0.64, "by_their_bonds_alone": 65, "in_the_pure_crystal": 19}, "16 THz": {"by_the_defects": 150, "by_their_mass_alone": 4.0, "by_their_bonds_alone": 150, "in_the_pure_crystal": 21}, "24 THz": {"by_the_defects": 110, "by_their_mass_alone": 10, "by_their_bonds_alone": 100, "in_the_pure_crystal": 40}}}, "lowest_resonance": {"frequency_THz": 13}, "the_guest's_neighbours": [{"to": "2 C", "distance_Å": 1.42, "stretching_constant_eV_per_Å2": 14.9}, {"to": "2 C", "distance_Å": 2.03, "stretching_constant_eV_per_Å2": 6.2}], "C's_neighbours_in_the_pure_crystal": [{"to": "4 C", "distance_Å": 1.54, "stretching_constant_eV_per_Å2": 13.8}], "principal_stiffnesses_against_moving_that_atom_alone_eV_per_Å2": {"O": [16.2, 32.1, 39.6], "C in the pure crystal": [46.2, 46.2, 46.2]}}, "HSE06": {"mean_conductivity_at_300_K_W_per_m_K": {"pure": 2510, "1e17 per cm³": 2500, "1e18 per cm³": 2380, "1e19 per cm³": 1770, "1e20 per cm³": 813, "1e21 per cm³": 319}, "defects_per_cm3_that_lower_it_by": {"a tenth": 2.1e+18, "half": 3.2e+19}, "with_1e20_defects_per_cm3": {"fall_at_300_K_percent": 68, "added_thermal_resistivity_at_300_K_m_K_per_kW": 0.83, "conductivity_at_300_K_with_part_of_the_scattering_W_per_m_K": {"the change of mass alone": 2130, "the change of the bonds alone": 856}, "other_conductivities_W_per_m_K": {"at 200 K": {"pure": 5440, "with_defects": 1700}, "at 400 K": {"pure": 1700, "with_defects": 619}, "at 600 K": {"pure": 1060, "with_defects": 496}, "with boundaries that limit free paths to 20 nm, at 300 K": {"pure": 79.3, "with_defects": 64.4}, "with boundaries that limit free paths to 100 nm, at 300 K": {"pure": 323, "with_defects": 176}, "with boundaries that limit free paths to 1000 nm, at 300 K": {"pure": 1300, "with_defects": 389}}, "below_which_half_of_the_heat_is_carried_by_relaxation_times_at_300_K": {"frequency_THz": {"pure": 14}, "free_path_nm": {"pure": 580}}, "mean_scattering_rates_of_phonons_at_300_K_per_ns": {"4 THz": {"by_the_defects": 0.27, "by_their_mass_alone": 0.0045, "by_their_bonds_alone": 0.26, "in_the_pure_crystal": 3.3}, "6 THz": {"by_the_defects": 1.6, "by_their_mass_alone": 0.025, "by_their_bonds_alone": 1.5, "in_the_pure_crystal": 6.9}, "8 THz": {"by_the_defects": 6.6, "by_their_mass_alone": 0.085, "by_their_bonds_alone": 5.7, "in_the_pure_crystal": 11}, "12 THz": {"by_the_defects": 120, "by_their_mass_alone": 0.6, "by_their_bonds_alone": 61, "in_the_pure_crystal": 17}, "16 THz": {"by_the_defects": 150, "by_their_mass_alone": 3.7, "by_their_bonds_alone": 160, "in_the_pure_crystal": 19}, "24 THz": {"by_the_defects": 110, "by_their_mass_alone": 10, "by_their_bonds_alone": 100, "in_the_pure_crystal": 38}}}, "lowest_resonance": {"frequency_THz": 13}, "the_guest's_neighbours": [{"to": "2 C", "distance_Å": 1.41, "stretching_constant_eV_per_Å2": 18.0}, {"to": "2 C", "distance_Å": 2.01, "stretching_constant_eV_per_Å2": 6.7}], "C's_neighbours_in_the_pure_crystal": [{"to": "4 C", "distance_Å": 1.53, "stretching_constant_eV_per_Å2": 15.6}], "principal_stiffnesses_against_moving_that_atom_alone_eV_per_Å2": {"O": [16.7, 33.9, 45.1], "C in the pure crystal": [48.9, 48.9, 48.9]}}, "PBEsol": {"mean_conductivity_at_300_K_W_per_m_K": {"pure": 2220, "1e17 per cm³": 2210, "1e18 per cm³": 2120, "1e19 per cm³": 1600, "1e20 per cm³": 737, "1e21 per cm³": 287}, "defects_per_cm3_that_lower_it_by": {"a tenth": 2.4e+18, "half": 3.4e+19}, "with_1e20_defects_per_cm3": {"fall_at_300_K_percent": 67, "added_thermal_resistivity_at_300_K_m_K_per_kW": 0.91, "conductivity_at_300_K_with_part_of_the_scattering_W_per_m_K": {"the change of mass alone": 1890, "the change of the bonds alone": 779}, "other_conductivities_W_per_m_K": {"at 200 K": {"pure": 4770, "with_defects": 1530}, "at 400 K": {"pure": 1510, "with_defects": 569}, "at 600 K": {"pure": 934, "with_defects": 454}, "with boundaries that limit free paths to 20 nm, at 300 K": {"pure": 79.5, "with_defects": 64.7}, "with boundaries that limit free paths to 100 nm, at 300 K": {"pure": 319, "with_defects": 175}, "with boundaries that limit free paths to 1000 nm, at 300 K": {"pure": 1210, "with_defects": 378}}, "below_which_half_of_the_heat_is_carried_by_relaxation_times_at_300_K": {"frequency_THz": {"pure": 14}, "free_path_nm": {"pure": 490}}, "mean_scattering_rates_of_phonons_at_300_K_per_ns": {"4 THz": {"by_the_defects": 0.29, "by_their_mass_alone": 0.0051, "by_their_bonds_alone": 0.28, "in_the_pure_crystal": 4.1}, "6 THz": {"by_the_defects": 1.7, "by_their_mass_alone": 0.028, "by_their_bonds_alone": 1.6, "in_the_pure_crystal": 8.2}, "8 THz": {"by_the_defects": 7.3, "by_their_mass_alone": 0.097, "by_their_bonds_alone": 6.2, "in_the_pure_crystal": 13}, "12 THz": {"by_the_defects": 160, "by_their_mass_alone": 0.71, "by_their_bonds_alone": 75, "in_the_pure_crystal": 19}, "16 THz": {"by_the_defects": 130, "by_their_mass_alone": 4.5, "by_their_bonds_alone": 140, "in_the_pure_crystal": 22}, "24 THz": {"by_the_defects": 99, "by_their_mass_alone": 9.6, "by_their_bonds_alone": 96, "in_the_pure_crystal": 42}}}, "lowest_resonance": {"frequency_THz": 12}, "the_guest's_neighbours": [{"to": "2 C", "distance_Å": 1.43, "stretching_constant_eV_per_Å2": 13.8}, {"to": "2 C", "distance_Å": 2.0, "stretching_constant_eV_per_Å2": 5.8}], "C's_neighbours_in_the_pure_crystal": [{"to": "4 C", "distance_Å": 1.54, "stretching_constant_eV_per_Å2": 14.2}], "principal_stiffnesses_against_moving_that_atom_alone_eV_per_Å2": {"O": [14.7, 29.7, 38.1], "C in the pure crystal": [45.1, 45.1, 45.1]}}}, "agreement": "At 300 K, 1e20 of these defects per cm³ lower the mean conductivity by 68% in r²SCAN, 68% in HSE06 and 67% in PBEsol. So the methods agree closely on the added resistivity, whose largest value is 1.13 times the smallest. Beside that of the C that it replaces, the guest's mean stiffness is 37% lower in r²SCAN, 35% lower in HSE06 and 39% lower in PBEsol. In every method the change of the bonds alone scatters more than that of mass. The lowest resonance is at 13 THz in r²SCAN, 13 THz in HSE06 and 12 THz in PBEsol.", "structure": {"host": {"cell_in_Å": {"r²SCAN": {"a": 3.561}, "HSE06": {"a": 3.543}, "PBEsol": {"a": 3.555}}, "sites_in_r²SCAN": [["C", "8a", 0.125, 0.125, 0.125]], "origin_choice": 2, "starting_structure": "a measured one from the Crystallography Open Database"}, "the_guest's_place_in_r²SCAN_as_fractions_of_the_cell": [0.217, 0.124, 0.124], "nearby_atoms_in_r²SCAN_in_Å_from_the_guest_with_x_along_a_and_y_in_the_plane_of_a_and_b": [["O", 0.0, 0.0, 0.0], ["C", 0.67, -0.89, 0.89], ["C", 0.67, 0.89, -0.89], ["C", -1.39, 1.05, 1.05], ["C", -1.39, -1.05, -1.05], ["C", 1.49, 1.8, 0.01], ["C", 1.49, 0.0, -1.79], ["C", 1.49, -1.79, 0.0], ["C", 1.49, 0.01, 1.8], ["C", -0.33, 1.75, -1.74], ["C", -0.33, -1.74, 1.75], ["C", -0.35, -1.8, -1.8], ["C", -0.35, 1.8, 1.8], ["C", 2.37, -0.9, -0.9], ["C", 2.37, 0.9, 0.9]]}, "notes": {"on all the methods": ["These values are for this defect alone, spread at random, with no clusters or precipitates. The higher concentrations may be far more than the crystal can dissolve.", "Scattering by the defect's spin, or by its hopping between equivalent distortions, is left out.", "Spin–orbit coupling is left out.", "In r²SCAN, the added resistivity at 1e20 per cm³ changes by 0.77% without the finest mesh of wavevectors, by relaxation times, and by 1.3% if the second neighbours' own force constants come from the strain alone.", "In the small supercell, one k-point leaves a force of up to 0.16 eV/Å in r²SCAN on the structure that was relaxed with several. So the defect feels its periodic images strongly there, and the other methods' differences from r²SCAN are less sure.", "The pure crystal's own force constants and scattering rates were calculated once beforehand, in 65 core-hours, which the runs below leave out."]}, "run_times": ["r²SCAN relaxation in VASP, 2 runs (64 to 216 atoms): 227 to 559 s each on 32 vCPUs (AMD EPYC).", "r²SCAN relaxation in VASP (64 atoms): 48 s on 16 vCPUs (AMD EPYC).", "r²SCAN force constants in VASP (64 atoms): 849 s on 16 vCPUs (AMD EPYC).", "the change in the force constants, and the supercell's stability, 4 runs: 1 to 3 s each on 4 vCPUs (AMD EPYC, Intel Xeon).", "r²SCAN force constants in VASP, 5 runs (216 atoms): 576 to 9,685 s each on 32 vCPUs (AMD EPYC, Intel Xeon).", "the T-matrix, and the Boltzmann equation in phono3py, 3 runs: 288 to 391 s each on 16 vCPUs (AMD EPYC, Intel Xeon).", "the scattering's phase shifts, for any resonances, 3 runs: 73 to 104 s each on 16 vCPUs (AMD EPYC).", "HSE06 relaxation in VASP (64 atoms): 350 s on 16 vCPUs (AMD EPYC).", "HSE06 single point, with the orbitals' phases, in VASP (64 atoms): 103 s on 16 vCPUs (Intel Xeon).", "HSE06 force constants in VASP (64 atoms): 2,140 s on 16 vCPUs (AMD EPYC).", "PBEsol relaxation in VASP (64 atoms): 48 s on 16 vCPUs (AMD EPYC).", "PBEsol force constants in VASP (64 atoms): 430 s on 16 vCPUs (AMD EPYC)."]}